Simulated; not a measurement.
{"material": "amorphous Ga₂Si₂O₇ on monolayer WSe₂", "family": "amorphous insulators on monolayer channels", "design": {"channel": "WSe2", "host": "Ga", "guest": "Si", "share": 0.5, "nitrogen": 0}, "what": "one periodic stack of amorphous Ga₂Si₂O₇ and monolayer WSe₂, with two interfaces", "formula": "Ga26W12H8O95Se24Si26", "method": "A stack is periodic, with one perfect trigonal prismatic sheet of 12 formula units between the two faces of a film of the insulator. The film was melted and quenched alone by the learned potential PET-MAD, with every mass set to 25 u, and four hydrogens on each face, which extra anions balance (two H₂O in an oxide). Restraints kept it within 21 Å, the anions apart, and each hydrogen on an anion near its face. That potential, with D3's dispersion, laid the sheet on the film and set the stack's height. Then r²SCAN+rVV10 relaxed its atoms for up to about eight steps at Γ, and r²SCAN at one other k-point lined up the sheet and the film's middle by the potentials at their atoms. The insulator's edges are medians over 6 cells of the glass alone, which PET-MAD quenched and r²SCAN relaxed. They are from PBE0 with 1/ε∞ of exact exchange, in one snapshot of PET-MAD's zero-point and 300 K vibrations. The sheet is cut from the 2H crystal, as r²SCAN+rVV10 relaxes that. Its edges are the free sheet's in HSE06, each moved as spin–orbit coupling moves r²SCAN's. The code is our DFT code, but for the crystal, the spin–orbit shifts and the glass's ε∞, which are VASP's.", "check_against_measurements": {"summary": "This method failed its check, against 20 barriers for holes by photoemission on MoS₂ and WS₂ of one or more layers. A change of insulator was 1.31 eV off (root mean square), where 0.5 was allowed and predicting no change gives 1.28. The values were 1.0 eV off, and the worst, one each of TiO₂ and ZnO, 2.5 eV. Three changes of channel on silica were 0.95 eV off, against 0.57. Six conduction edges by internal photoemission were from 0.4 eV too low to 1.4 eV too high. These figures are from before hydrogen was tethered to the anions in the melt. The channel's gap, which the barrier for electrons subtracts, is unchecked, as are the density, the permittivity and the bonds.", "properties": {}}, "caveats": ["The barriers rest on the dipoles of the film's faces, which the potential and the assumed amount of hydrogen set, and the standard errors leave that out. The potential feels no long-range field, and nothing keeps a film unpolarised. So a stack's barriers are for the film's middle, between faces whose own can differ by 2 eV. An insulator that is grown on a sheet may meet it quite differently, and its screening of the sheet's gap isn't included.", "A stack has a gap if r²SCAN gives it over 0.3 eV at its one k-point. The others are averaged in, and the mean is unsound if they are the majority.", "By our own rule, a cell is partly crystallised if its cations' strongest Bragg peak is over half a perfect crystal's. Glassy ones have 0.15 to 0.4 of it, and some lie between.", "The hybrid's gaps of these glasses can miss those of real films by about 2 eV either way. Silica's is 9.9 eV against a measured 8.9 (Afanas'ev and Stesmans, 2000).", "The quick quench leaves defects in some films, such as molecules of water, or silicon with under four anions."], "against_photoemission": "This very pair wasn't compared. In the check's SiO₂ on multilayer WSe₂, the insulator's conduction edge over the channel's valence edge is 0.41 eV below one group's measured value. This design may miss by another amount.", "this_stack": {"electron_barrier_ev": -0.494, "hole_barrier_ev": 5.568, "r2scan_gap_at_one_k_point_ev": 1.321}, "mean_of_all_stacks": {"electron_barrier_ev": 0.275, "hole_barrier_ev": 4.8, "percent_with_a_gap": 100.0}, "partly_crystallised": false, "strongest_bragg_peak_of_the_cations": 0.179, "closest_pair_across_without_hydrogen": {"atoms": "Se–O", "angstrom": 2.96}, "hydrogens_on_no_anion": 0, "oxygens_with_two_or_more_hydrogens": 2, "silicons_with_under_four_anions": 0, "quench_ps": 13.8, "structure_from_learned_potential": {"lattice_angstrom": [[11.424, 0.0, 0.0], [-5.712, 9.894, 0.0], [0.0, 0.0, 26.496]], "sites_fractional": [["W", 0.1826, 0.683, 0.0603], ["Se", 0.8488, 0.3485, 0.9989], ["Se", 0.8501, 0.3514, 0.1241], ["W", 0.3497, 0.0169, 0.061], ["Se", 0.0156, 0.6833, 0.9975], ["Se", 0.0153, 0.6842, 0.1216], ["W", 0.1825, 0.184, 0.0607], ["Se", 0.8479, 0.85, 0.9982], ["Se", 0.8501, 0.8487, 0.1241], ["W", 0.3483, 0.5156, 0.0611], ["Se", 0.0145, 0.1824, 0.9986], ["Se", 0.0167, 0.1836, 0.1244], ["W", 0.5144, 0.8483, 0.062], ["Se", 0.1821, 0.5154, 0.998], ["Se", 0.1824, 0.5172, 0.1238], ["W", 0.5155, 0.3495, 0.0612], ["Se", 0.1841, 0.0181, 0.9977], ["Se", 0.1823, 0.0171, 0.1229], ["W", 0.6818, 0.6827, 0.0613], ["Se", 0.3495, 0.3499, 0.998], ["Se", 0.3485, 0.3493, 0.124], ["W", 0.8494, 0.0158, 0.0622], ["Se", 0.515, 0.6827, 0.9986], ["Se", 0.5148, 0.6813, 0.1244], ["W", 0.6825, 0.1828, 0.0623], ["Se", 0.3502, 0.8502, 0.998], ["Se", 0.3471, 0.8493, 0.1238], ["W", 0.8489, 0.5163, 0.0605], ["Se", 0.5176, 0.1833, 0.9991], ["Se", 0.5151, 0.1833, 0.1244], ["W", 0.0159, 0.8509, 0.0601], ["Se", 0.6816, 0.516, 0.9981], ["Se", 0.6829, 0.5162, 0.1237], ["W", 0.0162, 0.3497, 0.0613], ["Se", 0.6822, 0.0144, 0.0005], ["Se", 0.6818, 0.0155, 0.1251], ["O", 0.0598, 0.2482, 0.4726], ["Si", 0.0704, 0.2608, 0.8541], ["O", 0.635, 0.0639, 0.7117], ["O", 0.8096, 0.2186, 0.4857], ["O", 0.8519, 0.0453, 0.435], ["Si", 0.3905, 0.9409, 0.2794], ["O", 0.1054, 0.0293, 0.6309], ["Ga", 0.279, 0.548, 0.6783], ["Ga", 0.5735, 0.6852, 0.6659], ["O", 0.0606, 0.3951, 0.8765], ["O", 0.8781, 0.6053, 0.3707], ["O", 0.5992, 0.7569, 0.6013], ["O", 0.31, 0.2098, 0.3518], ["O", 0.1201, 0.6905, 0.6894], ["O", 0.8203, 0.3896, 0.8509], ["O", 0.7293, 0.8978, 0.357], ["O", 0.0725, 0.2898, 0.5957], ["O", 0.4545, 0.4835, 0.4259], ["Si", 0.1791, 0.6085, 0.4348], ["Ga", 0.5163, 0.2353, 0.5798], ["Si", 0.0297, 0.9265, 0.6787], ["O", 0.4035, 0.0936, 0.4116], ["Si", 0.9775, 0.7526, 0.3479], ["Ga", 0.0252, 0.1151, 0.5993], ["O", 0.4613, 0.1953, 0.8826], ["O", 0.1309, 0.2898, 0.3475], ["O", 0.4867, 0.3193, 0.7061], ["Ga", 0.7114, 0.6139, 0.7492], ["Ga", 0.3805, 0.5256, 0.4766], ["O", 0.434, 0.6752, 0.3869], ["Ga", 0.1561, 0.4428, 0.5498], ["O", 0.9873, 0.4416, 0.5658], ["Ga", 0.3926, 0.9659, 0.6223], ["O", 0.0385, 0.5932, 0.224], ["Si", 0.1111, 0.7425, 0.2483], ["O", 0.4254, 0.7243, 0.667], ["Si", 0.7315, 0.7757, 0.322], ["O", 0.6787, 0.7899, 0.447], ["Ga", 0.8153, 0.4103, 0.7785], ["O", 0.9285, 0.7394, 0.4695], ["Si", 0.1804, 0.2297, 0.4963], ["O", 0.0968, 0.4202, 0.6873], ["Si", 0.73, 0.1199, 0.7659], ["O", 0.1542, 0.5153, 0.3867], ["O", 0.678, 0.8129, 0.2711], ["O", 0.796, 0.786, 0.77], ["O", 0.0231, 0.8279, 0.56], ["O", 0.5865, 0.9569, 0.4184], ["Si", 0.8535, 0.4574, 0.5771], ["O", 0.1136, 0.1095, 0.5384], ["O", 0.6208, 0.319, 0.7881], ["O", 0.0884, 0.2791, 0.7938], ["Ga", 0.9202, 0.4506, 0.2611], ["O", 0.8349, 0.5545, 0.74], ["O", 0.496, 0.1851, 0.5047], ["O", 0.7464, 0.3643, 0.2479], ["Si", 0.508, 0.427, 0.6631], ["Si", 0.2672, 0.3061, 0.3218], ["O", 0.3532, 0.2346, 0.791], ["O", 0.838, 0.2744, 0.751], ["O", 0.5031, 0.0545, 0.2441], ["O", 0.9146, 0.1389, 0.8693], ["Si", 0.4011, 0.1385, 0.3521], ["O", 0.8544, 0.9845, 0.6058], ["O", 0.245, 0.2694, 0.2623], ["O", 0.5112, 0.3775, 0.607], ["Ga", 0.4341, 0.8332, 0.3857], ["O", 0.5264, 0.4204, 0.2386], ["Ga", 0.3045, 0.1716, 0.855], ["O", 0.4717, 0.8845, 0.3168], ["O", 0.95, 0.9898, 0.7085], ["O", 0.4899, 0.6682, 0.5176], ["Si", 0.4958, 0.3412, 0.768], ["O", 0.7988, 0.0256, 0.7713], ["Si", 0.2108, 0.831, 0.7196], ["O", 0.932, 0.2901, 0.3976], ["O", 0.624, 0.9841, 0.6204], ["O", 0.0646, 0.8376, 0.2183], ["O", 0.3074, 0.7293, 0.8608], ["O", 0.2383, 0.9654, 0.4896], ["O", 0.3716, 0.8469, 0.5744], ["Ga", 0.1217, 0.819, 0.4471], ["O", 0.8522, 0.5776, 0.5482], ["Ga", 0.1718, 0.9882, 0.5603], ["O", 0.1904, 0.9524, 0.8616], ["O", 0.8837, 0.8034, 0.3189], ["O", 0.8244, 0.2182, 0.6447], ["Si", 0.9893, 0.4811, 0.8551], ["Ga", 0.6584, 0.9522, 0.2956], ["O", 0.2758, 0.3795, 0.5219], ["Ga", 0.6909, 0.2786, 0.4894], ["Ga", 0.3412, 0.7066, 0.7967], ["Si", 0.806, 0.91, 0.738], ["O", 0.2755, 0.8144, 0.2479], ["O", 0.2282, 0.5529, 0.4834], ["Si", 0.477, 0.5652, 0.373], ["O", 0.7488, 0.128, 0.2927], ["Ga", 0.6127, 0.2232, 0.85], ["O", 0.8738, 0.4779, 0.6383], ["Ga", 0.0935, 0.4147, 0.7585], ["O", 0.0495, 0.6184, 0.4546], ["O", 0.5508, 0.1479, 0.6353], ["O", 0.6349, 0.1002, 0.8121], ["Ga", 0.186, 0.7839, 0.8503], ["Si", 0.7027, 0.9205, 0.5903], ["O", 0.2715, 0.5612, 0.7517], ["O", 0.3864, 0.4627, 0.3284], ["Si", 0.8917, 0.727, 0.5294], ["O", 0.507, 0.8203, 0.775], ["Ga", 0.6425, 0.2021, 0.2795], ["O", 0.6302, 0.6343, 0.3493], ["O", 0.7173, 0.42, 0.4539], ["O", 0.1802, 0.222, 0.877], ["O", 0.3387, 0.0738, 0.5884], ["O", 0.6815, 0.9191, 0.5296], ["O", 0.0658, 0.7275, 0.3063], ["Ga", 0.939, 0.6264, 0.6809], ["Ga", 0.9833, 0.3634, 0.6339], ["O", 0.9239, 0.7717, 0.6639], ["O", 0.0046, 0.4067, 0.3061], ["O", 0.7547, 0.7344, 0.5334], ["O", 0.233, 0.8033, 0.7778], ["O", 0.4101, 0.4938, 0.6665], ["O", 0.1489, 0.9305, 0.7139], ["Si", 0.0529, 0.3735, 0.3571], ["O", 0.0181, 0.5018, 0.793], ["O", 0.2637, 0.5581, 0.5998], ["O", 0.275, 0.7719, 0.4223], ["Si", 0.9094, 0.2022, 0.448], ["O", 0.3623, 0.9115, 0.6907], ["Ga", 0.8653, 0.5663, 0.4359], ["Si", 0.7087, 0.9257, 0.4163], ["O", 0.0803, 0.8634, 0.3875], ["Ga", 0.506, 0.8703, 0.7127], ["O", 0.0339, 0.6309, 0.8759], ["O", 0.6504, 0.5762, 0.6777], ["O", 0.6932, 0.1622, 0.9057], ["O", 0.5518, 0.2272, 0.332], ["O", 0.7111, 0.3212, 0.5606], ["O", 0.5516, 0.5009, 0.7784], ["Si", 0.6519, 0.7737, 0.5068], ["O", 0.3224, 0.9976, 0.3193], ["Si", 0.36, 0.1134, 0.4669], ["O", 0.6784, 0.8497, 0.698], ["O", 0.283, 0.2016, 0.464], ["Si", 0.6715, 0.1214, 0.6528], ["Ga", 0.4142, 0.7184, 0.5842], ["H", 0.3307, 0.3023, 0.2446], ["H", 0.5309, 0.4716, 0.2682], ["H", 0.0688, 0.9114, 0.2373], ["H", 0.6065, 0.4111, 0.2405], ["H", 0.1083, 0.9332, 0.879], ["H", 0.7738, 0.1633, 0.8912], ["H", 0.6291, 0.0672, 0.9106], ["H", 0.8766, 0.0659, 0.8449]]}, "structure_after_r2scan": {"lattice_angstrom": [[11.424, 0.0, 0.0], [-5.712, 9.894, 0.0], [0.0, 0.0, 26.496]], "sites_fractional": [["W", 0.2865, 0.7655, 0.058], ["Se", 0.9496, 0.43, 0.9967], ["Se", 0.951, 0.4313, 0.1223], ["W", 0.4507, 0.0984, 0.0596], ["Se", 0.1182, 0.7654, 0.9955], ["Se", 0.1207, 0.7652, 0.1204], ["W", 0.2845, 0.2649, 0.0598], ["Se", 0.9512, 0.9322, 0.9963], ["Se", 0.9521, 0.9316, 0.1226], ["W", 0.4508, 0.5981, 0.0595], ["Se", 0.1178, 0.2648, 0.9969], ["Se", 0.1187, 0.266, 0.1231], ["W", 0.6179, 0.9309, 0.06], ["Se", 0.2843, 0.5967, 0.9956], ["Se", 0.2846, 0.5997, 0.1222], ["W", 0.6176, 0.4326, 0.0606], ["Se", 0.2846, 0.099, 0.9963], ["Se", 0.2836, 0.0973, 0.1228], ["W", 0.785, 0.7652, 0.0597], ["Se", 0.4514, 0.4313, 0.9968], ["Se", 0.45, 0.432, 0.123], ["W", 0.9525, 0.0983, 0.0604], ["Se", 0.6182, 0.7648, 0.9967], ["Se", 0.6176, 0.764, 0.1229], ["W", 0.7833, 0.2645, 0.0604], ["Se", 0.4549, 0.9344, 0.9956], ["Se", 0.4502, 0.9306, 0.1222], ["W", 0.9513, 0.5982, 0.0591], ["Se", 0.6176, 0.2675, 0.998], ["Se", 0.6159, 0.264, 0.1234], ["W", 0.118, 0.9319, 0.0591], ["Se", 0.7836, 0.5978, 0.9967], ["Se", 0.7865, 0.5996, 0.1231], ["W", 0.118, 0.4317, 0.0595], ["Se", 0.7867, 0.0982, 0.9987], ["Se", 0.7843, 0.0976, 0.1235], ["O", 0.0369, 0.2303, 0.4711], ["Si", 0.0481, 0.2347, 0.8534], ["O", 0.6123, 0.0405, 0.7115], ["O", 0.7916, 0.2106, 0.4854], ["O", 0.8241, 0.0296, 0.4364], ["Si", 0.3632, 0.9178, 0.284], ["O", 0.0848, 0.0089, 0.631], ["Ga", 0.2557, 0.5236, 0.6782], ["Ga", 0.5509, 0.6596, 0.666], ["O", 0.0421, 0.3711, 0.8747], ["O", 0.8433, 0.5958, 0.3691], ["O", 0.579, 0.7317, 0.6015], ["O", 0.2825, 0.2004, 0.3521], ["O", 0.0972, 0.6664, 0.6895], ["O", 0.8009, 0.367, 0.8507], ["O", 0.6918, 0.8839, 0.3595], ["O", 0.0496, 0.2688, 0.5956], ["O", 0.4354, 0.4637, 0.4268], ["Si", 0.1443, 0.5815, 0.4344], ["Ga", 0.4924, 0.2115, 0.5791], ["Si", 0.0085, 0.9035, 0.6782], ["O", 0.3764, 0.0775, 0.4093], ["Si", 0.9438, 0.7438, 0.3466], ["Ga", 0.0049, 0.0949, 0.5997], ["O", 0.4363, 0.1653, 0.8829], ["O", 0.095, 0.2689, 0.3401], ["O", 0.4633, 0.2926, 0.7067], ["Ga", 0.6865, 0.5856, 0.75], ["Ga", 0.3551, 0.5149, 0.4732], ["O", 0.4014, 0.651, 0.4], ["Ga", 0.1327, 0.4228, 0.5497], ["O", 0.964, 0.4195, 0.5657], ["Ga", 0.3694, 0.9417, 0.621], ["O", 0.0085, 0.5945, 0.2217], ["Si", 0.0841, 0.7422, 0.247], ["O", 0.4039, 0.6994, 0.6663], ["Si", 0.6979, 0.7721, 0.3218], ["O", 0.6571, 0.7734, 0.4476], ["Ga", 0.7932, 0.3848, 0.7795], ["O", 0.9087, 0.7209, 0.4694], ["Si", 0.1583, 0.2143, 0.4956], ["O", 0.073, 0.396, 0.6873], ["Si", 0.708, 0.0953, 0.7661], ["O", 0.133, 0.4927, 0.3862], ["O", 0.6464, 0.8124, 0.2712], ["O", 0.7718, 0.7589, 0.7691], ["O", 0.9982, 0.8122, 0.5598], ["O", 0.5543, 0.9352, 0.4262], ["Si", 0.8311, 0.4365, 0.5771], ["O", 0.0938, 0.0943, 0.5381], ["O", 0.5985, 0.2937, 0.7889], ["O", 0.0656, 0.2525, 0.7927], ["Ga", 0.8999, 0.4472, 0.2573], ["O", 0.8111, 0.5282, 0.7401], ["O", 0.4715, 0.1653, 0.5034], ["O", 0.7245, 0.3476, 0.2484], ["Si", 0.4829, 0.4004, 0.664], ["Si", 0.2405, 0.2953, 0.32], ["O", 0.3304, 0.2051, 0.7918], ["O", 0.8149, 0.2495, 0.7504], ["O", 0.5042, 0.0179, 0.2546], ["O", 0.8922, 0.1146, 0.869], ["Si", 0.3751, 0.1309, 0.3508], ["O", 0.8347, 0.9613, 0.6061], ["O", 0.2365, 0.2659, 0.2603], ["O", 0.4856, 0.3507, 0.6077], ["Ga", 0.4044, 0.8121, 0.3925], ["O", 0.5188, 0.4245, 0.2448], ["Ga", 0.2795, 0.1415, 0.856], ["O", 0.4276, 0.8534, 0.3247], ["O", 0.928, 0.9644, 0.7088], ["O", 0.4652, 0.6496, 0.5177], ["Si", 0.4718, 0.3133, 0.7689], ["O", 0.7749, 0.9996, 0.7703], ["Si", 0.1896, 0.8074, 0.7193], ["O", 0.908, 0.2742, 0.3964], ["O", 0.6019, 0.9576, 0.6219], ["O", 0.0438, 0.8425, 0.2184], ["O", 0.2871, 0.7044, 0.86], ["O", 0.2137, 0.9474, 0.4877], ["O", 0.3534, 0.8246, 0.5734], ["Ga", 0.0954, 0.7996, 0.4442], ["O", 0.834, 0.5592, 0.5487], ["Ga", 0.1496, 0.9698, 0.5578], ["O", 0.1678, 0.9262, 0.8625], ["O", 0.8492, 0.796, 0.3194], ["O", 0.8006, 0.1949, 0.643], ["Si", 0.9689, 0.4568, 0.8552], ["Ga", 0.6186, 0.9489, 0.2915], ["O", 0.2526, 0.3648, 0.5202], ["Ga", 0.667, 0.2628, 0.4884], ["Ga", 0.32, 0.6832, 0.796], ["Si", 0.7831, 0.8842, 0.7377], ["O", 0.2482, 0.8052, 0.2486], ["O", 0.1993, 0.5347, 0.4838], ["Si", 0.4484, 0.5492, 0.3755], ["O", 0.7267, 0.1195, 0.3091], ["Ga", 0.5863, 0.1929, 0.8507], ["O", 0.851, 0.4547, 0.6384], ["Ga", 0.0716, 0.39, 0.7588], ["O", 0.0093, 0.5817, 0.451], ["O", 0.5281, 0.122, 0.6334], ["O", 0.6112, 0.0737, 0.8118], ["Ga", 0.1655, 0.7596, 0.8514], ["Si", 0.682, 0.8958, 0.5917], ["O", 0.2498, 0.5368, 0.751], ["O", 0.3487, 0.4526, 0.332], ["Si", 0.8694, 0.7066, 0.529], ["O", 0.4854, 0.7938, 0.7732], ["Ga", 0.6321, 0.1977, 0.2869], ["O", 0.5943, 0.6263, 0.347], ["O", 0.6872, 0.4025, 0.4534], ["O", 0.1569, 0.1943, 0.8754], ["O", 0.3153, 0.0492, 0.5869], ["O", 0.6612, 0.8975, 0.5311], ["O", 0.0345, 0.7226, 0.305], ["Ga", 0.9159, 0.6026, 0.6818], ["Ga", 0.9597, 0.3418, 0.634], ["O", 0.9034, 0.7485, 0.6629], ["O", 0.9773, 0.4056, 0.3066], ["O", 0.7284, 0.7069, 0.5321], ["O", 0.2143, 0.7824, 0.7774], ["O", 0.3852, 0.4673, 0.6668], ["O", 0.1274, 0.9066, 0.7132], ["Si", 0.0244, 0.3572, 0.3543], ["O", 0.9968, 0.4781, 0.7924], ["O", 0.2402, 0.5367, 0.5999], ["O", 0.2362, 0.7485, 0.4239], ["Si", 0.8868, 0.1881, 0.447], ["O", 0.3396, 0.8859, 0.6891], ["Ga", 0.8344, 0.547, 0.433], ["Si", 0.6798, 0.9097, 0.4187], ["O", 0.0495, 0.8507, 0.3871], ["Ga", 0.4844, 0.8469, 0.7114], ["O", 0.0143, 0.6068, 0.8756], ["O", 0.6258, 0.5494, 0.6781], ["O", 0.6711, 0.1482, 0.9069], ["O", 0.5258, 0.2246, 0.3315], ["O", 0.6871, 0.3026, 0.5599], ["O", 0.526, 0.4734, 0.7784], ["Si", 0.6285, 0.7523, 0.5071], ["O", 0.301, 0.9949, 0.3157], ["Si", 0.3358, 0.0959, 0.4654], ["O", 0.6568, 0.8251, 0.6971], ["O", 0.2605, 0.1851, 0.4637], ["Si", 0.6487, 0.0971, 0.6527], ["Ga", 0.3936, 0.6945, 0.5841], ["H", 0.3258, 0.3109, 0.2445], ["H", 0.5363, 0.4695, 0.277], ["H", 0.0638, 0.9262, 0.2342], ["H", 0.5925, 0.4054, 0.2406], ["H", 0.0967, 0.9091, 0.8863], ["H", 0.7397, 0.1258, 0.8948], ["H", 0.6018, 0.0701, 0.9254], ["H", 0.8551, 0.0329, 0.8491]]}, "definitions": "The barrier for holes is the channel's valence edge less the insulator's, and that for electrons is the insulator's conduction edge less the channel's. By our own rule, the glass's valence edge passes over one filled level for every 20 anions, which in oxides usually puts it 0.2 to 0.7 eV under the highest, and with nitrogen can put it further. Its conduction edge passes over up to as many empty levels that are spread over fewer than ten atoms.", "run_times": ["r²SCAN and HSE06 on the channel in our DFT code, 2 runs (3 to 12 atoms): 24 to 45 s each on 16 vCPUs (AMD EPYC, Intel Xeon).", "melt, quench and vibrations of the glass with PET-MAD, 6 runs (121 atoms): 2,472 to 2,570 s each on 4 vCPUs (AMD EPYC).", "r²SCAN relaxation of the glass in our DFT code, 6 runs (121 atoms): 271 to 536 s each on 16 vCPUs (AMD EPYC, Intel Xeon).", "levels of the glass in our DFT code, once with HSE06 and twice with dielectric-dependent PBE0, 6 runs (121 atoms): 306 to 722 s each on 16 vCPUs (AMD EPYC).", "melt and quench of the film with PET-MAD, 16 runs (155 atoms): 1,133 to 2,859 s each on 4 vCPUs (AMD EPYC, Intel Xeon).", "relaxation of the sheet on the film with PET-MAD and D3, 16 runs (191 atoms): 289 to 915 s each on 4 vCPUs (AMD EPYC, Intel Xeon).", "r²SCAN+rVV10 relaxation of the stack in our DFT code, 16 runs (191 atoms): 80 to 355 s each on 16 vCPUs (AMD EPYC, Intel Xeon)."]}